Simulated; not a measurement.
{"formula": "Ti2NiCu", "space_group": "Pmm2", "property": "Bader charges", "method": {"name": "r²SCAN, with Bader's analysis of the density", "program": "our DFT code", "known_error": "In our tests on over 100 crystals, our DFT code's and VASP's mean charges of an element differed by 0.01 e in the median, and by about 0.3 e at most, in perchlorates, where our DFT code's match a calculation with all the electrons."}, "notes": ["A Bader charge is not an oxidation state: in a salt it's usually smaller, and in an alloy it also counts how the atoms share the space.", "Our own script averages the atoms' charges, and gives any maximum of the density on a bond between two like atoms of a non-metal or metalloid to those atoms.", "Electrons between the atoms, as in an electride, count as an atom's unless the density has a maximum there."], "caution": "The crystal's structure or ground state is in some doubt; see the notes after the results.", "values": {"mean_charges_e": {"Ti": 1.23, "Ni": -1.31, "Cu": -1.15}, "mean_basin_volumes_Å3": {"Ti": 10.7, "Ni": 17.0, "Cu": 16.4}}, "structure": {"cell": {"a": 2.738, "b": 4.306, "c": 4.636}, "sites": [["Ti", "1a", 0, 0, 0], ["Ti", "1b", 0, 0.5, 0.4221], ["Ni", "1c", 0.5, 0, 0.5337], ["Cu", "1d", 0.5, 0.5, 0.8889]], "relaxed_in": "r²SCAN", "starting_structure": "a calculated one from the Materials Project"}, "ground_state": {"method": "r²SCAN", "program": "our DFT code", "energy_above_hull_meV_per_atom": 50, "magnetic_order": "antiferromagnetic", "kind_of_order_is_decided_in_this_method": false}, "notes_on_the_results": {"notes": ["The remaining notes are on the crystal's structure and ground state.", "Learned potentials relaxed some other structures of this formula and put them higher, and DFT didn't calculate them, so one may still be lower.", "The magnetic order is undecided, since the lowest states are too close to rank with confidence. DFT often gives a metal weak moments that the real one lacks, so this one's may not be real."]}, "run_times": {"this_property": ["Our DFT code, r²SCAN single point with Bader charges (8 atoms, 1,870 k-points, spin-polarised): 86 s on 16 vCPUs (AMD EPYC)."]}}